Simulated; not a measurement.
{"formula": "Ba4Bi3FeO12", "space_group": "Im-3m", "property": "magnetic ground state among collinear orders", "method": {"name": "r²SCAN+U (U = 2.5 eV on Fe)", "program": "dft", "known_error": "On oxides and halides with a U in our tests, it told rightly whether a magnet has a net moment or is an antiferromagnet in 158 of 184, missed measured ordered moments by 0.3 μB on average, and gave an order to 10 of 11 that really have none. Its competing phases and elements may have used any of our builds. Put on one zero, their energies agreed within 0.13 meV per atom in nine of ten, but about one magnetic run in fifty ended in another state."}, "notes": ["The moments are spins alone, and a site's is that within a sphere whose radius is about 0.4 of its atom's shortest bond.", "The values with spin–orbit coupling rest on a further run, with no atom moved and the spins started along c. All the others leave it out.", "Moments that are too large can reverse the polarisation's sign, as they do in iron."], "caution": "Some of these results are doubtful; see the notes after them.", "values": {"magnetic_order": "ferromagnetic", "kind_of_order_is_decided_in_this_method": true, "net_moment_μB_per_formula_unit": 4.2, "magnetisation_T": 0.16, "site_moments_μB": {"Fe": 3.91}, "spin_polarisation_at_fermi_level_percent": -23, "with_spin_orbit": {"sizes_of_spin_moments_μB": {"Fe": 3.92}, "net_spin_moment_μB_per_formula_unit": 4.47}, "without_it_on_the_same_k_points": {"sizes_of_spin_moments_μB": {"Fe": 3.93}, "net_spin_moment_μB_per_formula_unit": 4.48}, "list_of_orders": [{"order": "parallel spins", "energy_meV_per_magnetic_atom": 0}, {"order": "spins opposed in 1/4 of the Fe–Fe pairs at 7.37 Å", "energy_meV_per_magnetic_atom": 20}, {"order": "spins opposed in half of the Fe–Fe pairs at 7.37 Å", "energy_meV_per_magnetic_atom": 39}, {"order": "spins opposed in all of the Fe–Fe pairs at 7.37 Å", "energy_meV_per_magnetic_atom": 132}]}, "structure": {"cell": {"a": 8.511}, "sites": [["Ba", "8c", 0.25, 0.25, 0.25], ["Bi", "6b", 0, 0.5, 0.5], ["Fe", "2a", 0, 0, 0], ["O", "12d", 0.25, 0, 0.5], ["O", "12e", 0.2424, 0, 0]], "relaxed_in": "r²SCAN+U (U = 2.5 eV on Fe)", "starting_structure": "a calculated one from the Alexandria database"}, "ground_state": {"method": "r²SCAN+U", "program": "dft", "energy_above_hull_meV_per_atom": 31}, "notes_on_the_results": {"notes": ["By their coarse meshes of k-points, the list's energies can be several meV off.", "The polarisation is averaged over about 0.1 eV, and is negative since it favours the minority spin.", "This is the lowest state found from five collinear starts. The list's distances and energies, per Fe, are from rougher runs with fewer k-points, on the structure relaxed from parallel spins. With the two compared states relaxed and with the full k-points, the best other state of short period (spins opposed in half of the pairs at 7.37 Å) lies 26 meV per Fe higher. An order that turns over less often, as with two layers up and two down, or unevenly, as with one spin in four, lies closer to parallel spins, at +20 meV per Fe with the full k-points, but isn't counted as the best other state. The list leaves out the state without moments, which lies at +3763.", "The electrons with a U may settle in several states, and this is the lowest that a search found in this cell.", "The crystal comes out as a metal with its U, which suits insulators: a U favours moments, and an order of charges or orbitals that would open a gap can be missed.", "Spin–orbit coupling takes the ground state's density of states at the Fermi level from 0.11 to 0.06 per eV per atom."]}}